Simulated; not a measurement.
{"formula": "Ba7Al4Ge9", "space_group": "Fmm2", "property": "electric field gradients and quadrupole couplings", "method": {"name": "r²SCAN", "program": "dft", "known_error": "In our tests on 74 crystals, 83 quadrupole couplings of various elements lay typically 10% from the measured ones, and within 25% four times in five, though small ones can be far off."}, "notes": ["The gradients are for atoms at rest. Vzz is the tensor's principal value of largest size. A coupling is the size of eQVzz/h, for the isotope's tabulated quadrupole moment Q (Stone, IAEA, INDC(NDS)-0833, 2021). A site's number counts its element's sites in the structure's order."], "caution": "Some of these results are doubtful; see the notes after them.", "structure": {"cell": {"a": 10.395, "b": 25.778, "c": 8.7}, "sites": [["Ba", "4a", 0, 0, 0], ["Ba", "8b", 0.25, 0.25, 0.079], ["Ba", "16e", 0.2228, 0.1025, 0.3333], ["Al", "8c", 0, 0.0607, 0.626], ["Al", "8c", 0, 0.2002, 0.8349], ["Ge", "4a", 0, 0, 0.3892], ["Ge", "8c", 0, 0.145, 0.0674], ["Ge", "8c", 0, 0.1558, 0.5847], ["Ge", "8c", 0, 0.2031, 0.3195], ["Ge", "8d", 0.1899, 0, 0.6058]], "relaxed_in": "r²SCAN", "starting_structure": "a calculated one from the Materials Project"}, "values": {"sites": {"Ba1": {"Vzz_1e21_V_per_m2": 7.99, "asymmetry": 0.19, "isotope": "137Ba", "quadrupole_coupling_size_MHz": 45.6, "highest_NQR_line_MHz": 22.9}, "Ba2": {"Vzz_1e21_V_per_m2": -2.43, "asymmetry": 0.45, "isotope": "137Ba", "quadrupole_coupling_size_MHz": 13.9, "highest_NQR_line_MHz": 7.17}, "Ba3": {"Vzz_1e21_V_per_m2": -3.3, "asymmetry": 0.3, "isotope": "137Ba", "quadrupole_coupling_size_MHz": 18.8, "highest_NQR_line_MHz": 9.56}, "Al1": {"Vzz_1e21_V_per_m2": 0.86, "asymmetry": 0.06, "Vzz_axis": "along c", "isotope": "27Al", "quadrupole_coupling_size_MHz": 3.06, "highest_NQR_line_MHz": 0.917}, "Al2": {"Vzz_1e21_V_per_m2": 2.07, "asymmetry": 0.67, "Vzz_axis": "along a", "isotope": "27Al", "quadrupole_coupling_size_MHz": 7.33, "highest_NQR_line_MHz": 2.05}, "Ge1": {"Vzz_1e21_V_per_m2": 10.9, "asymmetry": 0.93, "isotope": "73Ge", "quadrupole_coupling_size_MHz": 51.7, "highest_NQR_line_MHz": 7.98}, "Ge2": {"Vzz_1e21_V_per_m2": 12.7, "asymmetry": 0.15, "isotope": "73Ge", "quadrupole_coupling_size_MHz": 60.0, "highest_NQR_line_MHz": 9.99}, "Ge3": {"Vzz_1e21_V_per_m2": 10.2, "asymmetry": 0.14, "isotope": "73Ge", "quadrupole_coupling_size_MHz": 48.1, "highest_NQR_line_MHz": 8.01}, "Ge4": {"Vzz_1e21_V_per_m2": 10.4, "asymmetry": 0.67, "isotope": "73Ge", "quadrupole_coupling_size_MHz": 49.5, "highest_NQR_line_MHz": 7.95}, "Ge5": {"Vzz_1e21_V_per_m2": 11.2, "asymmetry": 0.36, "isotope": "73Ge", "quadrupole_coupling_size_MHz": 53.0, "highest_NQR_line_MHz": 8.75}}}, "ground_state": {"method": "r²SCAN", "program": "dft", "energy_above_hull_meV_per_atom": 2, "magnetic_order": "none"}, "notes_on_the_results": {"notes": ["By Löwdin's projections, Al1's p orbital along the axis of Vzz holds 0.71 electrons, and the two across it 0.67 each on average; Al2's p orbital along the axis of Vzz holds 0.72 electrons, and the two across it 0.69 each on average. These counts move charge from anions to cations, so they compare only between sites with like neighbours, and to about 0.03 electron. In our tests an imbalance of under 0.2 electron followed the gradient poorly.", "At Ba1, Ba2, Ba3, Ge1, Ge2, Ge3, Ge4 and Ge5, a coarser mesh of k-points may change the gradient by up to a quarter, or by 0.04 × 10²¹ V/m² where it is small.", "Where the asymmetry is near 1, Vzz's sign and axis say little."]}, "run_times": {"this_property": ["r²SCAN single point with electric field gradients, 2 runs (20 atoms): 29 s (144 k-points) and 44 s (320 k-points) on 16 vCPUs (AMD EPYC).", "r²SCAN single point (20 atoms, 144 k-points): 46 s on 16 vCPUs (AMD EPYC).", "Together these used 32 vCPU-minutes."]}}